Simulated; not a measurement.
{"formula": "RbCoF3", "space_group": "Pm-3m", "property": "the electronic and static permittivities, Born charges and optical vibrations at Γ", "method": {"name": "the dielectric response, starting from the crystal as relaxed in revPBE", "program": "our DFT code", "run_in": "revPBE", "as_run": ["Our DFT code calculated the response to a field and the vibrations at Γ by perturbation theory in revPBE, for the relaxed crystal, in its magnetic order and averaged over that order's domains."], "by_quantity": ["birefringence: revPBE, of the electrons alone, at long wavelengths; in size", "refractive index: revPBE, of the electrons alone, at long wavelengths"], "in_general": "Perturbation theory gives the electronic permittivity and, except in most magnets, the Born charges. Where it can't take the ground state's functional, another stands in. Harmonic vibrations give the ions' part. Against measurements, r²SCAN's electronic permittivity was typically 5% off (HSE06's 2%), at worst 31% high or 66% low, and the top frequency 3%. Across 120 crystals, r²SCAN's static permittivity was typically 4% off below 20, and 21% above. Our DFT code gives the electrons' response and force constants. A repeat uses VASP. Our own scripts take slopes where runs give only forces or Berry phases, impose symmetry and sum rules, find the modes, and apply Gonze and Lee's formulas.", "caveats": ["In our tests r²SCAN's ε∞ was 7% above measurement in GaAs, but 29% in Cu₂O, whose band edge has d states."]}, "notes": ["Our DFT code calculated the response to a field and the vibrations at Γ by perturbation theory in revPBE, for the relaxed crystal, in its magnetic order and averaged over that order's domains."], "caution": "Some of these results are doubtful; see the notes after them.", "structure": {"cell": {"a": 4.244}, "sites": [["Rb", "1a", 0, 0, 0], ["Co", "1b", 0.5, 0.5, 0.5], ["F", "3c", 0, 0.5, 0.5]], "relaxed_in": "revPBE", "starting_structure": "a calculated one from the Materials Cloud three-dimensional crystals database, as copied in the data set Massive Atomic Diversity"}, "values": {"electronic_permittivity": 2.93, "static_permittivity": 9.7, "refractive_index": 1.712, "birefringence": 0, "lowest_optical_vibration_at_Γ_in_cm⁻¹": 107, "highest_vibration_at_Γ_without_the_longitudinal_shift_in_cm⁻¹": 289, "highest_vibration_at_Γ_with_the_longitudinal_shift_in_cm⁻¹": 381}, "notes_on_the_results": {"notes": ["Electronic permittivity ε∞, with the ions held: 2.93. Well below the gap and above the vibrations, the mean gives a refractive index of 1.712. In revPBE, whose gaps are usually too narrow, the least direct gap is only 0.88 eV, so the index and the figures that follow from it may be too large. In our tests r²SCAN's ε∞ was 7% above measurement in GaAs, but 29% in Cu₂O, whose band edge has d states.", "Born charges in e, as means over directions: Rb +1.26, Co +2.46, F −1.24 (principal values −2.00, −0.86 and −0.86).", "Static permittivity, with the ions free and the cell held: 9.66. Of the 6.72 that the ions add to the mean, 4.54 comes from the vibration at 198 cm⁻¹ (kinetic energy 57% F and 43% Co), 1.35 from that at 107 cm⁻¹ (57% Rb, 25% Co and 17% F) and 0.84 from that at 289 cm⁻¹ (97% F). The polar vibrations' mean frequency, weighted by what each adds and taken over inverse squares, is 166 cm⁻¹.", "Optical vibrations at Γ, without the longitudinal shift, in cm⁻¹: 107* (×3), 178 (×3), 198* (×3), 289* (×3). Those marked * are infrared-active. The lowest one's kinetic energy is 57% Rb, 25% Co and 17% F, and the highest one's 97% F. With the field that a long polar wave brings, the highest frequency in any direction is 381 cm⁻¹, and that vibration's kinetic energy is 75% F and 23% Co."], "on_the_method": {"caveats": ["In revPBE, whose gaps are usually too narrow, the least direct gap is only 0.88 eV, so the index and the figures that follow from it may be too large."]}}, "run_times": {"this_calculation": ["Our DFT code, revPBE DFPT Γ-point phonons, permittivity and Born charges with their ground state (10 atoms, 196 k-points, 256-point k-mesh for the field's response in a reduced basis, spin-polarised): 2.0 min on 16 vCPUs (AMD EPYC)."]}}